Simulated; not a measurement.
{"formula": "Cs3PaPu3Se8", "space_group": "R-3m", "property": "refractive index and optical absorption", "method": {"name": "r²SCAN+rVV10 by independent particles, moved to HSE06's gap, without excitons, local fields, phonons or spin–orbit coupling", "program": "dft", "known_error": "We have no test on magnets, and in our tests on 54 other crystals with direct gaps over 1.2 eV, it missed the refractive index measured below the gap by 3% on average."}, "notes": ["Spin–orbit coupling, which is left out, splits a partly filled f shell, and may change the gap and this spectrum markedly.", "The onsets share the error of HSE06's gap. We have no test on such magnets, and in our tests on four magnetic dioxides of actinides HSE06 missed the measured gap by 0.3 eV on average.", "The remaining notes are on the crystal's structure and ground state.", "Few compounds of Pa have been made, so a missing competing phase is likelier than usual.", "A partly filled 5f shell has several states in r²SCAN, and a calculation can end in one that is up to 0.1 eV per atom above the lowest, with another gap and another ranking of the magnetic orders.", "The ground state's moments on protactinium and plutonium are the spins alone, without the orbital moments that spin–orbit coupling brings. The real moments on protactinium and plutonium, and their order, may be quite different, or they may vanish.", "r²SCAN puts the filled 5f levels of protactinium and plutonium too high and the empty ones too low, so the real gap may be much wider than r²SCAN's.", "r²SCAN+rVV10 can choose the wrong magnetic order, or give one to a crystal that really has none."], "caution": "Some of these results are doubtful; see the notes after them.", "structure": {"cell": {"a": 8.561, "c": 25.21}, "sites": [["Cs", "9d", 0.5, 0, 0.5], ["Pa", "3a", 0, 0, 0], ["Pu", "9e", 0.5, 0, 0], ["Se", "6c", 0, 0, 0.2714], ["Se", "18h", 0.1626, 0.8374, 0.0616]], "relaxed_in": "r²SCAN+rVV10", "starting_structure": "a calculated one from the Alexandria database"}, "values": {"refractive_index_at_long_wavelengths": 2.25, "electronic_permittivity": 5.06, "refractive_index_at_589_nm": 2.23, "refractive_index_at_589_nm_by_polarisation": {"across c": 2.3, "along c": 2.18}, "birefringence_at_long_wavelengths": 0.261, "birefringence_at_589_nm": 0.114, "abbe_number": null, "onset_of_direct_absorption_at_1_per_μm_eV": 1.84, "onset_above_band_gap_eV": 0.0, "onset_of_direct_absorption_at_10_per_μm_eV": 2.07, "direct_absorption_at_589_nm_per_μm": 13, "efficiency_of_an_ideal_solar_cell_0.5_μm_thick_by_direct_absorption_percent": 21.6}, "ground_state": {"method": "r²SCAN+rVV10", "program": "dft", "energy_above_hull_meV_per_atom": 2, "magnetic_order": "ferromagnetic", "kind_of_order_is_decided_in_this_method": false}, "notes_on_the_results": {"notes": ["Every transition is moved up by 1.56 eV, which makes the least direct gap 1.84 eV, as in HSE06. That is also its band gap.", "The transition across r²SCAN+rVV10's least direct gap, at Γ, is forbidden or nearly so: its Kane energy 2|p|²/m is under 0.01 eV. The first transition at that point whose mean Kane energy is 1 eV or more lies 2.71 eV higher.", "Some polarisation reaches 1 per μm at 1.84 eV, and at 2.14 eV all of them do, a spread of 0.30 eV. By axis, it is first reached at 1.84 eV across c and 2.14 eV along c.", "Up to 9 eV, the mean ε₂, smoothed by 0.1 eV, has 6 peaks, of which the lowest in energy and the most prominent are 1.5 at 2.1 eV, 2.3 at 3.0 eV, 5.2 at 5.3 eV and 5.5 at 6.3 eV.", "Light of 589 nm lies above the direct gap, so the index there is the real part of a complex one, which we haven't tested and which can change fast with the wavelength. The mean index doesn't rise from 656 nm to 486, where it is 2.53 and 2.51, so it has no Abbe number.", "Sunlight (AM1.5G) offers 18.6 mA/cm² above the band gap of 1.84 eV, of which a film 500 nm thick on a mirror, with no reflection at its front, absorbs 15.3. With only the radiative loss of a perfect absorber with that gap, a film's efficiency would be 21.6%. That is as uncertain as the absorption near the edge.", "The shift exceeds the gap that it corrects, so the strength of the absorption near the edge is uncertain. Where that absorption is strong, the index is uncertain too, even at long wavelengths. In a magnet one shift for all transitions is crude, and those within an ion's own shell, which colour many such crystals, are missing. With Pa and Pu, spin–orbit coupling could lower the edge by anything from almost nothing to about 1.2 eV, and no value from this spectrum is corrected for that. If p, d or f levels of Pa and Pu form a band edge, spin–orbit coupling mixes them, which can brighten a weak or forbidden transition, though not one that parity forbids, and can shrink the spread between polarisations. r²SCAN+rVV10 misplaces the f levels of Pa and Pu, so the transitions from or to them are unreliable.", "The remaining notes are on the crystal's structure and ground state.", "The magnetic order is undecided, since the lowest states are too close to rank with confidence."]}, "run_times": {"this_property": ["HSE06 single point with band energies (15 atoms, 16 k-points, bands at 2 k-points, spin-polarised): 9.2 min on 16 vCPUs (Intel Xeon).", "HSE06 single point with band energies (15 atoms, 16 k-points, bands at 2 k-points, spin-polarised): 5.7 min on 32 vCPUs (Intel Xeon).", "PBEsol+U single point, 6 runs (15 atoms, 9 k-points, spin-polarised): 24 s to 7.9 min each on 4 vCPUs (Intel Xeon), summing to 30 min.", "PBEsol+U search for the lowest filling of the orbitals (15 atoms, 9 k-points, spin-polarised, light settings): 6.3 min on 4 vCPUs (Intel Xeon).", "r²SCAN+rVV10 single point with independent-particle optics, 2 runs (15 atoms, 98 k-points, spin-polarised): 6.3 min (1 k-point for the optics, 69 empty bands) and 21 min (139 empty bands, k·p interpolation between the k-points) on 16 vCPUs (Intel Xeon).", "Together these used 15 vCPU-hours."]}}